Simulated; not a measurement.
{"formula": "Nb3SBr4Cl3", "space_group": "P3m1", "property": "spin–orbit splittings at the band edges", "method": {"name": "r²SCAN with spin–orbit coupling", "program": "dft", "known_error": "In our tests on 11 semiconductors with no atom heavier than tellurium, r²SCAN's split-off energies were typically 5% under the measured ones (in Carrier and Wei, arXiv:cond-mat/0403409), while its gaps are usually too narrow, and its spin splittings have had only one test against measurement (Sakano et al., arXiv:1205.3005)."}, "notes": ["The bands, and so the gap, were made self-consistent with spin–orbit coupling, with no atom moved.", "Coordinates of k are in the reciprocal axes of the conventional cell."], "caution": "The crystal's structure or ground state is in some doubt; see the notes after the results.", "structure": {"cell": {"a": 7.018, "c": 6.182}, "sites": [["Nb", "3d", 0.1347, 0.8653, 0], ["S", "1a", 0, 0, 0.2815], ["Br", "1b", "1/3", "2/3", 0.7659], ["Br", "3d", 0.5024, 0.4976, 0.2346], ["Cl", "3d", 0.8346, 0.1654, 0.7484]], "relaxed_in": "r²SCAN+rVV10", "starting_structure": "a calculated one, made by putting other elements into a structure from the Materials Project or the Crystallography Open Database and relaxing it with the learned potential PET-OMat"}, "values": {"r²SCAN_gap_without_the_coupling_eV": 1.03, "r²SCAN_gap_with_the_coupling_eV": 1.03, "valence_top_at": "near k = (0.46, 0, 0.04)", "conduction_bottom_at": "M", "valence_spin_splitting_meV": 4, "valence_spin_splitting_coefficient_α_eV_Å": "under 0.05", "conduction_spin_splitting_meV": 0, "conduction_spin_splitting_coefficient_α_eV_Å": "under 0.05"}, "ground_state": {"method": "r²SCAN+rVV10", "program": "dft", "energy_above_hull_meV_per_atom": 0, "magnetic_order": "none"}, "notes_on_the_results": {"notes": ["Without the coupling, neither edge is a threefold level that lies clear of the other bands, so no split-off energy is given.", "Spins at the valence edge: the band's two branches lie 3.7 meV apart. The edge lies 0.060 Å⁻¹ from M, where time reversal makes them meet, and 1.1 meV higher than the band there. Near M they have no splitting that is linear in k, or one with a coefficient under 0.05 eV Å. The fit gives about 0.032, which is too small to be resolved here.", "Spins at the conduction edge: the band's two branches lie within 1 meV of each other. Near M they have no splitting that is linear in k, or one with a coefficient under 0.05 eV Å. The fit gives about 0.038, which is too small to be resolved here.", "The remaining notes are on the crystal's structure and ground state.", "At its size, the gap in r²SCAN+rVV10 is typically 20 to 40% too narrow, by our tests, and can be under half the real one."]}, "run_times": {"this_property": ["r²SCAN single point, 2 runs (11 atoms): 9 s (48 k-points) and 16 s (162 k-points) on 4 vCPUs (Intel Xeon Platinum 8488C).", "r²SCAN single point with band energies, 2 runs (11 atoms, 48 k-points): 18 s (bands at 31 k-points) and 27 s (bands at 55 k-points) on 4 vCPUs (Intel Xeon 6975P-C).", "r²SCAN+SOC single point with band energies (11 atoms, 48 k-points, with a search for the band edges over many further k-points): 29 s on 16 vCPUs (Intel Xeon).", "Together these used 12 vCPU-minutes."]}}